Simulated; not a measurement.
{"formula": "CaInPuCl6", "space_group": "P-31c", "property": "refractive index and optical absorption", "method": {"name": "r²SCAN+rVV10 by independent particles, moved to HSE06's gap, without excitons, local fields, phonons or spin–orbit coupling", "program": "dft", "known_error": "We have no test on magnets, and in our tests on 54 other crystals with direct gaps over 1.2 eV, it missed the refractive index measured below the gap by 3% on average."}, "notes": ["Spin–orbit coupling, which is left out, splits a partly filled f shell, and may change the gap and this spectrum markedly.", "The onsets share the error of HSE06's gap. We have no test on such magnets, and in our tests on four magnetic dioxides of actinides HSE06 missed the measured gap by 0.3 eV on average.", "The remaining notes are on the crystal's structure and ground state.", "A partly filled 5f shell has several states in r²SCAN, and a calculation can end in one that is up to 0.1 eV per atom above the lowest, with another gap and another ranking of the magnetic orders.", "r²SCAN puts the filled 5f levels of plutonium too high and the empty ones too low, so the real gap may be much wider than r²SCAN's, as it was by 1.5 to 2 eV in our tests of three dioxides.", "With spin–orbit coupling a gap in r²SCAN+rVV10 is usually too narrow, so it needn't be nearer the real one than the gap without.", "r²SCAN+rVV10 can choose the wrong magnetic order, or give one to a crystal that really has none."], "caution": "Some of these results are doubtful; see the notes after them.", "values": {"refractive_index_at_long_wavelengths": 1.73, "electronic_permittivity": 3.0, "refractive_index_at_589_nm": 1.76, "refractive_index_at_589_nm_by_polarisation": {"across c": 1.77, "along c": 1.74}, "birefringence_at_long_wavelengths": 0.026, "birefringence_at_589_nm": 0.028, "abbe_number": 34, "onset_of_direct_absorption_at_1_per_μm_eV": 3.46, "onset_above_band_gap_eV": 0.27, "onset_of_direct_absorption_at_10_per_μm_eV": 5.66, "direct_absorption_at_589_nm_per_μm": 0, "efficiency_of_an_ideal_solar_cell_0.5_μm_thick_by_direct_absorption_percent": 0.7}, "structure": {"cell": {"a": 7.176, "c": 12.751}, "sites": [["Ca", "2c", "1/3", "2/3", 0.25], ["In", "2b", 0, 0, 0], ["Pu", "2d", "2/3", "1/3", 0.25], ["Cl", "12i", 0.0001, 0.37, 0.6316]], "relaxed_in": "r²SCAN+rVV10", "starting_structure": "a calculated one from the Alexandria database"}, "ground_state": {"method": "r²SCAN+rVV10", "program": "dft", "energy_above_hull_meV_per_atom": 61, "magnetic_order": "ferromagnetic", "kind_of_order_is_decided_in_this_method": false}, "notes_on_the_results": {"notes": ["Every transition is moved up by 2.13 eV, which makes the least direct gap 3.24 eV, as in HSE06. The band gap in HSE06 is 3.19 eV, and without phonons nothing is absorbed between the two.", "The transition across r²SCAN+rVV10's least direct gap, at M, is forbidden or nearly so: its Kane energy 2|p|²/m is under 0.01 eV. No transition at that point up to 3.0 eV higher has a mean Kane energy of 1 eV.", "Some polarisation reaches 1 per μm at 3.42 eV, and each has done so by 3.94 eV. But they don't all reach it at once until 4.13 eV. By axis, it is first reached at 3.44 eV across c and 4.11 eV along c.", "Up to 10 eV, the mean ε₂, smoothed by 0.1 eV, has peaks of 0.25 at 4.4 eV, 3.6 at 6.7 eV and 4.1 at 9.2 eV.", "Sunlight (AM1.5G) offers 1.1 mA/cm² above the band gap of 3.19 eV, of which a film 500 nm thick on a mirror, with no reflection at its front, absorbs 0.3 by direct transitions. With only the radiative loss of a perfect absorber with that gap, a film's efficiency would be 0.7%. That is as uncertain as the absorption near the edge.", "The shift exceeds the gap that it corrects, so the strength of the absorption near the edge is uncertain. Where that absorption is strong, the index is uncertain too, even at long wavelengths. In a magnet one shift for all transitions is crude, and those within an ion's own shell, which colour many such crystals, are missing. Its magnetic order, with its orbitals, has less symmetry than the given structure, and so adds to any difference between polarisations. Domains, or warmth, would average that part out. With Pu, spin–orbit coupling could lower the edge by anything from almost nothing to about 1.2 eV, and no value from this spectrum is corrected for that. If p, d or f levels of Pu form a band edge, spin–orbit coupling mixes them, which can brighten a weak or forbidden transition, though not one that parity forbids, and can shrink the spread between polarisations. r²SCAN+rVV10 misplaces the f levels of Pu, so the transitions from or to them are unreliable.", "The order of its spins splits polarisations that the given structure makes alike, so the spread of the onsets is unsure, and the birefringence may owe something to that order.", "The remaining notes are on the crystal's structure and ground state.", "The ground state's moments on plutonium are the spins alone, without the orbital moments that spin–orbit coupling brings. The real moments on plutonium, and their order, may be quite different, or they may vanish.", "The magnetic order is undecided, since the lowest states are too close to rank with confidence.", "A distortion to a lower symmetry strains the crystal by up to 0.4% and shifts atoms by up to 0.03 Å, which is averaged out in the structure that is given."]}, "run_times": {"this_property": ["HSE06 single point with band energies, 2 runs (18 atoms, 18 k-points, bands at 5 k-points, spin-polarised): 9.3 to 9.6 min each on 32 vCPUs (Intel Xeon).", "PBEsol+U single point, 2 runs (18 atoms, 4 k-points, spin-polarised): 26 to 37 s each on 4 vCPUs (Intel Xeon).", "PBEsol+U search for the lowest filling of the orbitals (18 atoms, 4 k-points, spin-polarised, light settings): 2.0 min on 4 vCPUs (Intel Xeon).", "r²SCAN+rVV10 single point with independent-particle optics, 2 runs (18 atoms, 75 k-points, spin-polarised): 2.9 min (1 k-point for the optics, 64 empty bands) and 42 min (133 empty bands, k·p interpolation between the k-points) on 16 vCPUs (Intel Xeon).", "Together these used 22 vCPU-hours."]}}